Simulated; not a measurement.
{"formula": "In5GaCl8", "space_group": "F-43m", "property": "orbital make-up of the electronic states", "method": {"name": "r²SCAN+rVV10, with Löwdin's projections of the states", "program": "our DFT code", "known_error": "In our tests on 61 crystals, our DFT code and VASP agreed within 0.05 eV on a centre and 1 point on a share nine times in ten, but another choice of orbitals often changes a share by 10 to 60% of itself, and typically moves a centre by 0.1 eV, or by 0.3 for an early metal's d and 0.7 for a metal's p."}, "notes": ["Our DFT code projects the states on free atoms' orbitals, made orthogonal by Löwdin's method, and our own script averages over energy, so counts and shares are approximate.", "A shell's centre is the mean energy of the middle 80% of its filled states, over all its element's atoms, and its marks are the means around their 10% and 90% points. Its count includes its share of the bonds, so a formally empty shell has one too.", "Energies are from the valence-band top, and states are counted down to −17 eV. A shell may have gaps between its marks, so its centre is a mean and needn't be a level. Weight in a distant band can pull a mark far out, and the centre too.", "The shares of the highest filled and the lowest empty state are means over any states that are degenerate with them. Those within 0.3 eV can differ, since a flatter band nearby can outweigh that state.", "The rest of the states lies in shells that aren't named, such as most elements' outer s, or in no orbital, as between the atoms.", "These states are calculated without spin–orbit coupling, which would split In 5p.", "The remaining notes are on the crystal's structure and ground state.", "The gap of a halide in r²SCAN+rVV10 is typically 25 to 35% too narrow, by our tests."], "structure": {"cell": {"a": 12.394}, "sites": [["In", "4a", 0, 0, 0], ["In", "16e", 0.6235, 0.6235, 0.6235], ["Ga", "4c", 0.25, 0.25, 0.25], ["Cl", "16e", 0.3515, 0.3515, 0.3515], ["Cl", "16e", 0.8577, 0.8577, 0.8577]], "relaxed_in": "r²SCAN+rVV10", "starting_structure": "a calculated one from the Alexandria database"}, "values": {"filled_shells": {"In 5s": {"electrons_per_atom": 1.9, "centre_eV": -2.06, "lower_mark_eV": -4.7, "upper_mark_eV": -0.1}, "In 5p": {"electrons_per_atom": 0.8, "centre_eV": null, "lower_mark_eV": null, "upper_mark_eV": -0.6}, "Ga 4s": {"electrons_per_atom": 0.9, "centre_eV": -9.44, "lower_mark_eV": -16.2, "upper_mark_eV": -6.4}, "Ga 4p": {"electrons_per_atom": 1.5, "centre_eV": null, "lower_mark_eV": null, "upper_mark_eV": -3.5}, "Cl 3p": {"electrons_per_atom": 5.4, "centre_eV": -3.02, "lower_mark_eV": -4.7, "upper_mark_eV": -1.6}}, "shares_within_0.3_eV_of_the_valence_band_top_percent": {"In 5s": 56, "Cl 3p": 36, "In 5p": 6, "Ga 4p": 1, "the rest": 1}, "shares_within_0.3_eV_of_the_conduction_band_bottom_percent": {"In 5p": 57, "Ga 4s": 15, "Cl 3p": 11, "In 5s": 4, "Ga 4p": 1, "the rest": 12}, "shares_of_the_highest_filled_state_percent": {"In 5s": 56, "Cl 3p": 38, "In 5p": 5, "the rest": 1}, "shares_of_the_lowest_empty_state_percent": {"In 5p": 62, "Ga 4s": 14, "Cl 3p": 7, "In 5s": 6, "the rest": 11}}, "ground_state": {"method": "r²SCAN+rVV10", "program": "our DFT code", "energy_above_hull_meV_per_atom": 71, "magnetic_order": "none"}, "notes_on_the_results": {"notes": ["Part of In 5p lies far down, among the s bands, which pull its lower mark down to −15.0 eV, and can pull its centre too, which comes out at −4.53 eV, so neither is given as a value.", "Part of Ga 4p lies far down, among the s bands, which pull its lower mark down to −16.2 eV, and can pull its centre too, which comes out at −8.28 eV, so neither is given as a value."]}, "run_times": {"this_property": ["Our DFT code, r²SCAN+rVV10 single point with density of states (14 atoms, 4×4×4 k-mesh, 8×8×8 k-mesh for the density of states): 29 s on 16 vCPUs (Intel Xeon)."]}}